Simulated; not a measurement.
{"formula": "TlSe3", "space_group": "Aea2", "property": "relaxed structure and formation energy", "method": {"name": "r²SCAN+rVV10", "program": "our DFT code"}, "notes": ["A learned potential took the relaxation's first steps, and DFT finished it. No distortion of lower symmetry was looked for, except any that an order of spins or orbitals brings, so the crystal may be unstable against one.", "The values with spin–orbit coupling rest on a further run, with no atom moved. All the others leave it out. In our tests on six compounds, our DFT code and VASP differed by 0.01 eV per atom on average in the coupling's effect on the formation energy.", "The hull is built from a list of measured and predicted phases of these elements, in the same method. Most of those were relaxed by a learned potential and then loosely by DFT, which in a few left the potential's cell as it was.", "Without spin–orbit coupling, which lowers free atoms of Tl, Pb, Bi and Po, the cohesive energy is too high.", "The states at the Fermi level are averaged over about 0.1 eV.", "A label such as Se1 counts that element's sites, in the structure's order.", "The formation energy is relative to hcp Tl and trigonal Se.", "Our list of phases has no other structure of this formula, so none was compared."], "values": {"formation_energy_eV_per_atom": -0.108, "energy_above_hull_meV_per_atom": 77, "cohesive_energy_eV_per_atom": 2.72, "band_gap_eV": 0.0, "states_at_fermi_level_per_eV_per_atom": 0.6, "unenhanced_sommerfeld_coefficient_mJ_per_K2_per_mol_of_atoms": 1.42, "density_g_per_cm3": 6.53, "volume_Å3_per_atom": 28.06, "magnetic_order": "none", "formation_energy_with_spin_orbit_eV_per_atom": -0.08, "band_gap_with_spin_orbit_eV": 0.0, "states_at_fermi_level_with_spin_orbit_per_eV_per_atom": 0.61, "dimensions_of_bonding": 3, "is_polar": true, "nearest_neighbours_Å": {"Se–Se": 2.33, "Tl–Se": 3.07}, "neighbours": {"Tl": "7 Se at 3.07 to 3.46 Å [5 more Se at 3.88 to 3.95 Å]", "Se1": "2 Se at 2.33 Å (108° apart) and 1 Tl at 3.46 Å", "Se2": "1 Se at 2.33 Å and 3 Tl (1 at 3.07, 1 at 3.14 and 1 at 3.18 Å)"}, "lowest_mixture_of_other_formulas": [{"formula": "TlSe", "space_group": "I4/mcm", "share_of_atoms": 0.5, "formation_energy_eV_per_atom": -0.371, "structure_is_from": "the Materials Project"}, {"formula": "Se", "share_of_atoms": 0.5}], "energy_above_that_mixture_meV_per_atom": 77}, "structure": {"cell": {"a": 7.747, "b": 7.884, "c": 7.35}, "sites": [["Tl", "4a", 0, 0, 0], ["Se", "4a", 0, 0, 0.4706], ["Se", "8b", 0.1627, 0.1772, 0.6576]], "relaxed_in": "r²SCAN+rVV10", "before_relaxation": {"source": "a calculated one from the Alexandria database", "space_group": "Aea2", "cell": {"a": 8.07, "b": 8.124, "c": 7.522}, "sites": [["Tl", "4a", 0, 0, 0], ["Se", "4a", 0, 0, 0.4688], ["Se", "8b", 0.1591, 0.1729, 0.6509]]}}, "notes_on_the_results": {"notes": ["Through its 7 Se, Tl shares corners with 12 Tl.", "No moments survive from a start with parallel spins."], "on_the_method": {"known_error": "On compounds with a large volume per atom in our tests, it missed measured formation enthalpies by 0.06 eV per atom and volumes by 1.7% on average. Its competing phases and elements may have used any of our builds. Put on one zero, their energies agreed within 0.13 meV per atom in nine of ten, but about one magnetic run in fifty ended in another state."}}, "run_times": {"relaxation_and_ground_state": ["The learned potential PET-MAD, first guess at the structure, which DFT may not use (8 atoms): 11 s on 4 vCPUs (AMD EPYC).", "Our DFT code, r²SCAN+rVV10 single point, 3 runs (8 atoms): from 17 s (150 k-points, light settings) to 28 s (150 k-points, spin-polarised, light settings) on 4 vCPUs (Intel Xeon), summing to 64 s.", "Our DFT code, r²SCAN+rVV10 relaxation, 2 runs (8 atoms): 24 s (392 k-points, 5 steps) and 25 s (150 k-points, 8 steps) on 16 vCPUs (Intel Xeon).", "Our DFT code, r²SCAN+rVV10 single point with band energies (8 atoms, 192 k-points, bands at 154 k-points): 20 s on 16 vCPUs (Intel Xeon).", "Our DFT code, r²SCAN+rVV10 single point with density of states (8 atoms, 108 k-points, 864-point k-mesh for the density of states): 8 s on 16 vCPUs (AMD EPYC).", "Our DFT code, r²SCAN+rVV10+SOC single point with density of states (8 atoms, 108 k-points, 864-point k-mesh for the density of states): 20 s on 16 vCPUs (AMD EPYC).", "Together these used 31 vCPU-minutes."]}}